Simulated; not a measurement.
{"formula": "Y2ScAlO", "space_group": "P4/mmm", "property": "plasma frequency and Fermi velocity", "method": {"name": "r²SCAN", "program": "The DFT code and BoltzTraP2 26.3.1", "known_error": "In our tests on 28 metals, its plasma frequencies missed the measured ones by 13% in the median and were mostly too high, most of all in the magnets Fe and FeSn, at 1.7 and 2.6 times the measured."}, "notes": ["BoltzTraP2 interpolated the bands from 200 irreducible k-points. The sums over the Fermi surface are at 300 K, without spin–orbit coupling. The plasma frequency is Drude's, unscreened. All electrons are taken to have one mean free path λ, which isn't calculated. Correlations that make electrons heavier are left out."], "values": {"plasma_frequency_eV": 3.66, "rms_fermi_velocity_1e5_m_per_s": 3.74, "resistivity_times_mean_free_path_1e-16_ohm_m2": 14.3, "lowest_plasma_frequency_eV": 3.64, "highest_plasma_frequency_eV": 3.7, "resistivity_times_mean_free_path_along_best_axis_1e-16_ohm_m2": 13.7, "resistivity_times_mean_free_path_along_worst_axis_1e-16_ohm_m2": 14.6}, "structure": {"cell": {"a": 4.754, "c": 4.35}, "sites": [["Y", "2e", 0, 0.5, 0.5], ["Sc", "1a", 0, 0, 0], ["Al", "1c", 0.5, 0.5, 0], ["O", "1b", 0, 0, 0.5]], "relaxed_in": "r²SCAN", "starting_structure": "a calculated one from the Alexandria database"}, "ground_state": {"method": "r²SCAN", "program": "dft", "energy_above_hull_meV_per_atom": 14, "magnetic_order": "none"}, "notes_on_the_results": {"notes": ["The plasma frequency is 3.64 eV in the ab plane and 3.70 along c, with a root mean square of 3.66. On their own k-mesh, these sums have 0.72 states per eV and atom at the Fermi level.", "The resistivity times λ is 14.6 × 10⁻¹⁶ Ω m² in the ab plane and 13.7 along c, with a harmonic mean of 14.3."]}, "run_times": {"this_property": ["r²SCAN single point with band energies, 3 runs (5 atoms, 432 k-points): from 8 s (bands at 80 k-points) to 11 s (bands at 200 k-points) on 4 vCPUs (AMD EPYC), summing to 28 s.", "BoltzTraP2, band interpolation and Boltzmann transport, 2 runs (5 atoms, 4 bands): 5 s (80 irreducible k-points) and 5 s (200 irreducible k-points) on 4 vCPUs (AMD EPYC).", "Together these used 2.5 vCPU-minutes."]}}